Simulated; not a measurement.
{"formula": "CeBe13", "space_group": "Fm-3c", "property": "magnetic ordering temperature, exchange couplings and magnons", "method": {"name": "r²SCAN linear response, with a classical Monte Carlo", "program": "The DFT code and UppASD 6.0.2"}, "notes": ["The spins are turned slightly, with all the electrons free to relax, and the energy is mapped on E = −Σ J e·e over pairs of unit vectors, so a positive J favours parallel spins.", "The response is on a k-mesh of 245 points, with 572 empty bands and a smearing of 0.1 eV.", "The Curie–Weiss temperature is much rougher than an ordering temperature, and can have the wrong sign where couplings compete.", "The remaining notes are on the crystal's structure and ground state.", "r²SCAN leaves the 4f electron of trivalent Ce at the Fermi level, which can make an insulator a metal. A partly filled 4f shell has several states in r²SCAN, and a calculation can end in one that is up to 0.1 eV per atom above the lowest.", "r²SCAN can give a metal moments that are too large, or that the real one lacks, and can choose the wrong order."], "caution": "Some of these results are doubtful; see the notes after them.", "structure": {"cell": {"a": 10.303}, "sites": [["Ce", "8a", 0.25, 0.25, 0.25], ["Be", "8b", 0, 0, 0], ["Be", "96i", 0, 0.1133, 0.1756]], "relaxed_in": "r²SCAN", "starting_structure": "a measured one from the Crystallography Open Database"}, "values": {"curie_temperature_K": null}, "ground_state": {"method": "r²SCAN", "program": "dft", "energy_above_hull_meV_per_atom": 0, "magnetic_order": "ferromagnetic", "kind_of_order_is_decided_in_this_method": false}, "notes_on_the_results": {"notes": ["Because of the f moments of Ce, none of the figures below is given as a value.", "In this calculation it is a metal. Its spins are Ce 0.82 μB, with what they induce around them. Spin–orbit coupling is left out, and the functional describes the f moments of Ce badly, so what follows may be far from the truth.", "The chief couplings in meV, each with the first atom's number of such neighbours: Ce–Ce +1.79 (2 at 5.15 Å), +0.10 (4 at 5.15 Å), +0.12 (4 at 7.29 Å), −0.03 (8 at 7.29 Å), +0.20 (8 at 8.92 Å), −0.14 (6 at 10.30 Å).", "All of one atom's couplings add up to: Ce +5.06 meV. The model fades them out between 7 and 14 Å, and each sum is of the faded ones, though the chief couplings are given whole. Pairs that the crystal's symmetry relates have different couplings in this order, which no Heisenberg model on a rigid lattice would give. The couplings are therefore averaged for all but the magnons, and then add up to: Ce +5.06 meV.", "In the model this order is stable against every small turn, so no spiral, canting or other order lies lower.", "In a classical Monte Carlo (UppASD) it orders at 15 K, against 20 K in mean field. Moments this small change their size as they turn, which the model leaves out, so the temperatures may be wrong by a factor of two or more. The Curie–Weiss temperature is +20 K.", "Magnons, by UppASD's linear spin-wave theory without anisotropy: their band is 26 meV wide, and the stiffness D of ħω = Dq² is 59 meV Å², the geometric mean of three principal values that run from 39 to 130. That is an exchange stiffness A of 0.14 pJ/m. The higher magnons would be broadened by the electrons' spin flips.", "The remaining notes are on the crystal's structure and ground state.", "The magnetic order is undecided, since the lowest states are too close to rank with confidence."]}, "run_times": {"this_property": ["r²SCAN single point (56 atoms, 36 k-points, spin-polarised, light settings): 35 s on 16 vCPUs (AMD EPYC).", "r²SCAN single point with exchange couplings (56 atoms, 245 k-points, spin-polarised): 57 min on 32 vCPUs (Intel Xeon).", "UppASD, classical Heisenberg Monte Carlo temperature scan with the model's ground state and spin waves (4 spins and 160 couplings per cell, supercells of some thousands of spins): 31 s on 16 vCPUs (AMD EPYC).", "Together these used 30 vCPU-hours."]}}